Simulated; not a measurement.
{"material": "amorphous Al₁O₀.₆N₀.₆ on monolayer MoS₂", "family": "amorphous insulators on monolayer channels", "design": {"channel": "MoS2", "host": "Al", "guest": "Al", "share": 0.1, "nitrogen": 0.5}, "what": "one periodic stack of amorphous Al₁O₀.₆N₀.₆ and monolayer MoS₂, with two interfaces", "formula": "Al69Mo12H8N43O43S24", "method": "A stack is periodic, with one perfect trigonal prismatic sheet of 12 formula units between the two faces of a film of the insulator. The film was melted and quenched alone by the learned potential PET-MAD, with every mass set to 25 u, and four hydrogens on each face, which extra anions balance (two H₂O in an oxide). Restraints kept it within 21 Å, the anions apart, and each hydrogen on an anion near its face. That potential, with D3's dispersion, laid the sheet on the film and set the stack's height. Then r²SCAN+rVV10 relaxed its atoms for up to about eight steps at Γ, and r²SCAN at one other k-point lined up the sheet and the film's middle by the potentials at their atoms. The insulator's edges are medians over 6 cells of the glass alone, which PET-MAD quenched and r²SCAN relaxed. They are from PBE0 with 1/ε∞ of exact exchange, in one snapshot of PET-MAD's zero-point and 300 K vibrations. The sheet is cut from the 2H crystal, as r²SCAN+rVV10 relaxes that. Its edges are the free sheet's in HSE06, each moved as spin–orbit coupling moves r²SCAN's. The code is our DFT code, but for the crystal, the spin–orbit shifts and the glass's ε∞, which are VASP's.", "check_against_measurements": {"summary": "This method failed its check, against 20 barriers for holes by photoemission on MoS₂ and WS₂ of one or more layers. A change of insulator was 1.31 eV off (root mean square), where 0.5 was allowed and predicting no change gives 1.28. The values were 1.0 eV off, and the worst, one each of TiO₂ and ZnO, 2.5 eV. Three changes of channel on silica were 0.95 eV off, against 0.57. Six conduction edges by internal photoemission were from 0.4 eV too low to 1.4 eV too high. These figures are from before hydrogen was tethered to the anions in the melt. The channel's gap, which the barrier for electrons subtracts, is unchecked, as are the density, the permittivity and the bonds.", "properties": {}}, "caveats": ["The barriers rest on the dipoles of the film's faces, which the potential and the assumed amount of hydrogen set, and the standard errors leave that out. The potential feels no long-range field, and nothing keeps a film unpolarised. So a stack's barriers are for the film's middle, between faces whose own can differ by 2 eV. An insulator that is grown on a sheet may meet it quite differently, and its screening of the sheet's gap isn't included.", "A stack has a gap if r²SCAN gives it over 0.3 eV at its one k-point. The others are averaged in, and the mean is unsound if they are the majority.", "By our own rule, a cell is partly crystallised if its cations' strongest Bragg peak is over half a perfect crystal's. Glassy ones have 0.15 to 0.4 of it, and some lie between.", "The hybrid's gaps of these glasses can miss those of real films by about 2 eV either way. Silica's is 9.9 eV against a measured 8.9 (Afanas'ev and Stesmans, 2000).", "The quick quench leaves defects in some films, such as molecules of water, or silicon with under four anions."], "against_photoemission": "This very pair wasn't compared. In the check's Al₂O₃ on monolayer MoS₂, the insulator's conduction edge over the channel's valence edge is 0.31 eV above one group's measured value, and the barrier for holes is 0.61 eV below one group's measured value. In the check's Al₂O₃ on multilayer MoS₂, the barrier for holes is within 0.1 eV of the median of 2 series of measurements (whose values span 0.0 eV). Nitrogen moves the valence edge, and this design may miss by another amount.", "this_stack": {"electron_barrier_ev": 1.988, "hole_barrier_ev": 0.62, "r2scan_gap_at_one_k_point_ev": 1.03}, "mean_of_all_stacks": {"electron_barrier_ev": 1.846, "hole_barrier_ev": 0.762, "percent_with_a_gap": 87.5}, "partly_crystallised": false, "strongest_bragg_peak_of_the_cations": 0.214, "closest_pair_across_without_hydrogen": {"atoms": "S–O", "angstrom": 2.89}, "hydrogens_on_no_anion": 0, "oxygens_with_two_or_more_hydrogens": 0, "quench_ps": 14.7, "structure_from_learned_potential": {"lattice_angstrom": [[11.0, 0.0, 0.0], [-5.5, 9.526, 0.0], [0.0, 0.0, 26.104]], "sites_fractional": [["Mo", 0.1683, 0.648, 0.0605], ["S", 0.8306, 0.3127, 0.0011], ["S", 0.8298, 0.3132, 0.1202], ["Mo", 0.3313, 0.9811, 0.0611], ["S", 0.999, 0.6477, 0.0019], ["S", 0.999, 0.647, 0.1173], ["Mo", 0.1647, 0.1479, 0.0614], ["S", 0.8312, 0.8155, 0.002], ["S", 0.8319, 0.8152, 0.1209], ["Mo", 0.3309, 0.481, 0.062], ["S", 0.9983, 0.1477, 0.0017], ["S", 0.998, 0.1485, 0.121], ["Mo", 0.4973, 0.8143, 0.0616], ["S", 0.1662, 0.4809, 0.0014], ["S", 0.1647, 0.4819, 0.1211], ["Mo", 0.4972, 0.3137, 0.0614], ["S", 0.1656, 0.9827, 0.0013], ["S", 0.1647, 0.9814, 0.1207], ["Mo", 0.6639, 0.648, 0.0616], ["S", 0.3311, 0.3148, 0.0022], ["S", 0.331, 0.3141, 0.1211], ["Mo", 0.8313, 0.9816, 0.0614], ["S", 0.4956, 0.6472, 0.0029], ["S", 0.4978, 0.6483, 0.1217], ["Mo", 0.6634, 0.1465, 0.0609], ["S", 0.3326, 0.8157, 0.0012], ["S", 0.3312, 0.8151, 0.1208], ["Mo", 0.8289, 0.4783, 0.0602], ["S", 0.4971, 0.1475, 0.0016], ["S", 0.4978, 0.1473, 0.1208], ["Mo", 0.9988, 0.8169, 0.0606], ["S", 0.6627, 0.4805, 0.0017], ["S", 0.6652, 0.4812, 0.1206], ["Mo", 0.9984, 0.3147, 0.0612], ["S", 0.6646, 0.98, 0.0019], ["S", 0.6645, 0.9812, 0.1206], ["O", 0.0098, 0.1683, 0.6491], ["N", 0.8327, 0.7191, 0.7011], ["Al", 0.3126, 0.8661, 0.3289], ["O", 0.5367, 0.7881, 0.4455], ["O", 0.405, 0.3907, 0.5495], ["N", 0.3522, 0.7305, 0.3627], ["Al", 0.1202, 0.4582, 0.5043], ["Al", 0.0896, 0.1061, 0.6951], ["N", 0.037, 0.143, 0.466], ["N", 0.2942, 0.9711, 0.86], ["Al", 0.8495, 0.5498, 0.3599], ["Al", 0.523, 0.0928, 0.7486], ["Al", 0.3908, 0.885, 0.8454], ["N", 0.1623, 0.3787, 0.8121], ["N", 0.2508, 0.2436, 0.722], ["Al", 0.112, 0.936, 0.603], ["Al", 0.8629, 0.638, 0.5692], ["O", 0.9618, 0.2181, 0.375], ["O", 0.6411, 0.2682, 0.4818], ["N", 0.7551, 0.8623, 0.8119], ["O", 0.4399, 0.1358, 0.5644], ["Al", 0.5599, 0.9529, 0.4719], ["N", 0.8681, 0.4198, 0.4036], ["N", 0.5384, 0.9343, 0.5458], ["Al", 0.6514, 0.691, 0.844], ["Al", 0.3889, 0.9716, 0.5396], ["Al", 0.7926, 0.7548, 0.6382], ["N", 0.0505, 0.7751, 0.784], ["O", 0.708, 0.0354, 0.6565], ["O", 0.9605, 0.5269, 0.3172], ["O", 0.8944, 0.2698, 0.7327], ["Al", 0.3195, 0.1121, 0.8191], ["N", 0.46, 0.051, 0.3205], ["Al", 0.2136, 0.8534, 0.4378], ["Al", 0.7749, 0.3467, 0.5342], ["Al", 0.2247, 0.2632, 0.7918], ["O", 0.9306, 0.6544, 0.2245], ["Al", 0.1346, 0.6624, 0.7696], ["N", 0.9652, 0.7347, 0.8807], ["N", 0.1363, 0.9706, 0.6747], ["O", 0.2257, 0.8723, 0.5759], ["Al", 0.1404, 0.0766, 0.4949], ["O", 0.6648, 0.4357, 0.3443], ["Al", 0.5797, 0.8519, 0.6572], ["Al", 0.0908, 0.9852, 0.3903], ["Al", 0.0318, 0.1622, 0.5821], ["O", 0.6634, 0.3028, 0.2367], ["Al", 0.6889, 0.6821, 0.7475], ["O", 0.3243, 0.2099, 0.4823], ["N", 0.6939, 0.5645, 0.6104], ["Al", 0.8255, 0.0406, 0.3901], ["N", 0.9541, 0.4875, 0.794], ["O", 0.862, 0.6906, 0.3191], ["O", 0.0005, 0.6187, 0.6032], ["Al", 0.5458, 0.1969, 0.6246], ["Al", 0.2252, 0.5841, 0.4085], ["O", 0.5126, 0.6495, 0.5415], ["Al", 0.3273, 0.111, 0.6942], ["Al", 0.9809, 0.324, 0.8003], ["Al", 0.8665, 0.1314, 0.6921], ["N", 0.7249, 0.7811, 0.2665], ["O", 0.7881, 0.2577, 0.3153], ["N", 0.8934, 0.912, 0.3872], ["N", 0.6752, 0.9433, 0.3414], ["Al", 0.1193, 0.2581, 0.4105], ["O", 0.848, 0.532, 0.5167], ["Al", 0.6878, 0.9869, 0.8261], ["O", 0.5927, 0.7706, 0.7147], ["Al", 0.2726, 0.6015, 0.3083], ["O", 0.1464, 0.4695, 0.3513], ["N", 0.7143, 0.2479, 0.5933], ["N", 0.3987, 0.9832, 0.4672], ["Al", 0.9328, 0.0186, 0.8011], ["Al", 0.6342, 0.0836, 0.3104], ["Al", 0.1074, 0.8922, 0.8407], ["Al", 0.3969, 0.3834, 0.6853], ["N", 0.5629, 0.4883, 0.7215], ["O", 0.1334, 0.5073, 0.6493], ["N", 0.3735, 0.5028, 0.6404], ["Al", 0.481, 0.7715, 0.7639], ["N", 0.6333, 0.2733, 0.7709], ["O", 0.6194, 0.5159, 0.2544], ["Al", 0.027, 0.5777, 0.2564], ["N", 0.711, 0.5813, 0.8081], ["Al", 0.8116, 0.2655, 0.246], ["O", 0.3508, 0.0656, 0.7576], ["O", 0.8664, 0.6478, 0.4197], ["Al", 0.4626, 0.1797, 0.4595], ["Al", 0.1931, 0.7049, 0.5971], ["O", 0.865, 0.14, 0.8225], ["Al", 0.8966, 0.8108, 0.4471], ["Al", 0.8073, 0.8779, 0.5538], ["N", 0.423, 0.262, 0.6429], ["N", 0.118, 0.0681, 0.8169], ["Al", 0.5883, 0.3594, 0.2851], ["O", 0.5607, 0.9334, 0.88], ["N", 0.1562, 0.0989, 0.5679], ["N", 0.7364, 0.0816, 0.4454], ["O", 0.486, 0.0825, 0.6796], ["Al", 0.7057, 0.0777, 0.5861], ["N", 0.1372, 0.6549, 0.4491], ["Al", 0.572, 0.3995, 0.7834], ["O", 0.523, 0.5045, 0.4531], ["O", 0.1181, 0.3345, 0.5583], ["Al", 0.8924, 0.1518, 0.4926], ["N", 0.2954, 0.6445, 0.7452], ["O", 0.9674, 0.4134, 0.2285], ["Al", 0.8092, 0.3679, 0.7485], ["Al", 0.8979, 0.6213, 0.818], ["N", 0.2311, 0.4366, 0.4502], ["N", 0.8518, 0.0637, 0.5562], ["N", 0.771, 0.7782, 0.4961], ["Al", 0.0276, 0.804, 0.7159], ["Al", 0.7748, 0.7798, 0.3411], ["Al", 0.2224, 0.469, 0.599], ["Al", 0.5496, 0.6156, 0.2851], ["Al", 0.3447, 0.2233, 0.5776], ["Al", 0.7782, 0.2688, 0.4427], ["N", 0.2146, 0.7125, 0.2712], ["N", 0.5845, 0.6375, 0.3581], ["Al", 0.9492, 0.3713, 0.3508], ["Al", 0.29, 0.5626, 0.8108], ["O", 0.482, 0.6503, 0.8134], ["O", 0.4029, 0.2632, 0.298], ["N", 0.2419, 0.6079, 0.5518], ["O", 0.6526, 0.6839, 0.9093], ["N", 0.5295, 0.9492, 0.7858], ["Al", 0.5571, 0.4619, 0.3896], ["Al", 0.9906, 0.5358, 0.6619], ["Al", 0.5163, 0.5337, 0.5906], ["Al", 0.5326, 0.7766, 0.3755], ["Al", 0.9432, 0.5567, 0.4544], ["N", 0.0898, 0.914, 0.46], ["O", 0.2623, 0.7014, 0.8355], ["O", 0.378, 0.5587, 0.2733], ["Al", 0.3579, 0.127, 0.3515], ["O", 0.1949, 0.1675, 0.375], ["O", 0.3998, 0.3001, 0.8151], ["Al", 0.4331, 0.7437, 0.5649], ["N", 0.215, 0.9288, 0.3691], ["Al", 0.7083, 0.5192, 0.6784], ["Al", 0.724, 0.9394, 0.2707], ["Al", 0.3118, 0.6136, 0.6785], ["O", 0.0877, 0.6828, 0.7002], ["O", 0.9323, 0.0439, 0.7321], ["Al", 0.3569, 0.3895, 0.4831], ["Al", 0.5919, 0.6806, 0.4794], ["N", 0.9259, 0.8245, 0.588], ["Al", 0.7957, 0.6652, 0.2562], ["N", 0.7112, 0.0755, 0.2428], ["O", 0.6834, 0.8148, 0.6129], ["O", 0.4677, 0.2622, 0.3995], ["O", 0.819, 0.4456, 0.6866], ["N", 0.3938, 0.7679, 0.6339], ["N", 0.9185, 0.3371, 0.4978], ["H", 0.9386, 0.6512, 0.187], ["H", 0.2738, 0.7506, 0.2387], ["H", 0.3459, 0.3054, 0.2911], ["H", 0.6057, 0.2573, 0.207], ["H", 0.6191, 0.5957, 0.9265], ["H", 0.8883, 0.7405, 0.9005], ["H", 0.5768, 0.9256, 0.916], ["H", 0.0147, 0.7069, 0.9072]]}, "structure_after_r2scan": {"lattice_angstrom": [[11.0, 0.0, 0.0], [-5.5, 9.526, 0.0], [0.0, 0.0, 26.104]], "sites_fractional": [["Mo", 0.1569, 0.6024, 0.061], ["S", 0.8211, 0.2678, 0.0014], ["S", 0.8199, 0.2692, 0.1212], ["Mo", 0.3214, 0.9363, 0.0615], ["S", 0.9893, 0.6028, 0.0013], ["S", 0.9888, 0.6008, 0.1187], ["Mo", 0.1551, 0.1028, 0.062], ["S", 0.8224, 0.7709, 0.0024], ["S", 0.8219, 0.7695, 0.1216], ["Mo", 0.3209, 0.4354, 0.0627], ["S", 0.9886, 0.1033, 0.0022], ["S", 0.9885, 0.1037, 0.122], ["Mo", 0.4884, 0.7694, 0.0621], ["S", 0.1557, 0.435, 0.0018], ["S", 0.1547, 0.4365, 0.122], ["Mo", 0.4883, 0.2696, 0.0617], ["S", 0.1556, 0.9375, 0.0015], ["S", 0.1549, 0.9357, 0.1217], ["Mo", 0.6547, 0.6033, 0.0617], ["S", 0.3212, 0.2697, 0.0022], ["S", 0.322, 0.2688, 0.1222], ["Mo", 0.8221, 0.9368, 0.0621], ["S", 0.4855, 0.6012, 0.003], ["S", 0.4888, 0.6031, 0.1223], ["Mo", 0.6545, 0.1023, 0.0618], ["S", 0.3231, 0.7704, 0.0015], ["S", 0.3215, 0.7694, 0.1215], ["Mo", 0.8202, 0.4347, 0.0605], ["S", 0.488, 0.1029, 0.0017], ["S", 0.4881, 0.1027, 0.1217], ["Mo", 0.9892, 0.7707, 0.0612], ["S", 0.6535, 0.4364, 0.0013], ["S", 0.6558, 0.4368, 0.121], ["Mo", 0.9881, 0.27, 0.062], ["S", 0.6552, 0.9354, 0.0022], ["S", 0.6549, 0.9363, 0.1219], ["O", 0.0093, 0.1742, 0.6499], ["N", 0.8337, 0.7242, 0.6999], ["Al", 0.3159, 0.8783, 0.3281], ["O", 0.5363, 0.7966, 0.4446], ["O", 0.4068, 0.4, 0.549], ["N", 0.3546, 0.7424, 0.3614], ["Al", 0.1217, 0.4646, 0.5048], ["Al", 0.0901, 0.1146, 0.6966], ["N", 0.0393, 0.1531, 0.4653], ["N", 0.2955, 0.9853, 0.8616], ["Al", 0.8507, 0.5583, 0.3586], ["Al", 0.5273, 0.1068, 0.7494], ["Al", 0.3927, 0.9004, 0.8456], ["N", 0.1684, 0.3944, 0.8127], ["N", 0.2523, 0.2536, 0.7223], ["Al", 0.1137, 0.945, 0.6029], ["Al", 0.8685, 0.6447, 0.5697], ["O", 0.9652, 0.2286, 0.3746], ["O", 0.6444, 0.2785, 0.4813], ["N", 0.7647, 0.8879, 0.8216], ["O", 0.441, 0.1451, 0.5635], ["Al", 0.5618, 0.9626, 0.4711], ["N", 0.8707, 0.4301, 0.4028], ["N", 0.5405, 0.9435, 0.5451], ["Al", 0.6575, 0.7085, 0.8442], ["Al", 0.3908, 0.9809, 0.5388], ["Al", 0.7948, 0.761, 0.637], ["N", 0.0542, 0.7895, 0.7842], ["O", 0.7106, 0.044, 0.6574], ["O", 0.9604, 0.5341, 0.3153], ["O", 0.9005, 0.284, 0.7327], ["Al", 0.3223, 0.1259, 0.8202], ["N", 0.4634, 0.0632, 0.3191], ["Al", 0.216, 0.8642, 0.4369], ["Al", 0.7774, 0.3553, 0.5339], ["Al", 0.2281, 0.2769, 0.7921], ["O", 0.9339, 0.6666, 0.2228], ["Al", 0.1401, 0.6768, 0.7704], ["N", 0.9682, 0.7454, 0.8809], ["N", 0.1372, 0.9796, 0.6749], ["O", 0.2285, 0.8816, 0.5758], ["Al", 0.1419, 0.0863, 0.4943], ["O", 0.6657, 0.4451, 0.3427], ["Al", 0.5847, 0.8602, 0.6579], ["Al", 0.0942, 0.9974, 0.3895], ["Al", 0.0328, 0.1711, 0.5828], ["O", 0.6496, 0.2976, 0.236], ["Al", 0.6844, 0.6795, 0.7442], ["O", 0.3263, 0.2194, 0.4818], ["N", 0.6966, 0.5714, 0.6094], ["Al", 0.8288, 0.0508, 0.3894], ["N", 0.958, 0.5018, 0.7941], ["O", 0.8645, 0.7001, 0.3177], ["O", 0.0053, 0.6278, 0.6041], ["Al", 0.5455, 0.2044, 0.624], ["Al", 0.2271, 0.5952, 0.408], ["O", 0.5166, 0.6595, 0.5411], ["Al", 0.3289, 0.1201, 0.6946], ["Al", 0.987, 0.3419, 0.801], ["Al", 0.8687, 0.1418, 0.6934], ["N", 0.728, 0.7925, 0.2657], ["O", 0.7943, 0.2653, 0.3141], ["N", 0.8972, 0.9232, 0.3854], ["N", 0.6776, 0.9537, 0.3404], ["Al", 0.1221, 0.2686, 0.4103], ["O", 0.8525, 0.5419, 0.5163], ["Al", 0.6928, 0.0069, 0.8299], ["O", 0.5987, 0.7807, 0.7165], ["Al", 0.2754, 0.6136, 0.3073], ["O", 0.1491, 0.4815, 0.3502], ["N", 0.7153, 0.2559, 0.593], ["N", 0.4013, 0.9933, 0.4664], ["Al", 0.9366, 0.0374, 0.8046], ["Al", 0.6377, 0.0934, 0.3112], ["Al", 0.1094, 0.9066, 0.841], ["Al", 0.3971, 0.3904, 0.6845], ["N", 0.5644, 0.4927, 0.7202], ["O", 0.1382, 0.516, 0.6507], ["N", 0.3781, 0.5133, 0.6402], ["Al", 0.4876, 0.787, 0.765], ["N", 0.6384, 0.2866, 0.7721], ["O", 0.6237, 0.5271, 0.2528], ["Al", 0.0284, 0.5872, 0.255], ["N", 0.7138, 0.5978, 0.8064], ["Al", 0.8094, 0.2739, 0.2447], ["O", 0.3548, 0.0787, 0.7586], ["O", 0.8655, 0.6569, 0.4184], ["Al", 0.4655, 0.1898, 0.4593], ["Al", 0.1977, 0.7154, 0.5972], ["O", 0.8694, 0.1623, 0.8243], ["Al", 0.8987, 0.8213, 0.4457], ["Al", 0.8099, 0.8867, 0.5529], ["N", 0.4214, 0.2681, 0.6423], ["N", 0.1223, 0.0836, 0.8187], ["Al", 0.5864, 0.3692, 0.2835], ["O", 0.5606, 0.9543, 0.8822], ["N", 0.1563, 0.1072, 0.5673], ["N", 0.7389, 0.0911, 0.4445], ["O", 0.4898, 0.0948, 0.6805], ["Al", 0.7072, 0.086, 0.5861], ["N", 0.139, 0.6669, 0.4477], ["Al", 0.5745, 0.4103, 0.7835], ["O", 0.5263, 0.5153, 0.4525], ["O", 0.1192, 0.3437, 0.5594], ["Al", 0.8938, 0.1593, 0.4922], ["N", 0.3025, 0.6594, 0.7456], ["O", 0.9613, 0.4235, 0.225], ["Al", 0.8134, 0.3796, 0.7488], ["Al", 0.9008, 0.635, 0.817], ["N", 0.2333, 0.447, 0.4495], ["N", 0.8535, 0.0723, 0.5561], ["N", 0.7734, 0.7937, 0.4939], ["Al", 0.0288, 0.8132, 0.7158], ["Al", 0.7784, 0.7897, 0.3402], ["Al", 0.2257, 0.4791, 0.5994], ["Al", 0.5526, 0.6265, 0.2839], ["Al", 0.345, 0.2318, 0.5767], ["Al", 0.7824, 0.2794, 0.4424], ["N", 0.2156, 0.7231, 0.2699], ["N", 0.5869, 0.6476, 0.3568], ["Al", 0.9521, 0.3809, 0.3502], ["Al", 0.2959, 0.578, 0.8109], ["O", 0.4875, 0.6667, 0.8145], ["O", 0.4019, 0.2729, 0.2974], ["N", 0.2447, 0.6169, 0.552], ["O", 0.6467, 0.6768, 0.9095], ["N", 0.5346, 0.9641, 0.7873], ["Al", 0.5613, 0.4727, 0.3892], ["Al", 0.9964, 0.5455, 0.6631], ["Al", 0.5192, 0.5425, 0.5899], ["Al", 0.5346, 0.7866, 0.3748], ["Al", 0.9458, 0.5688, 0.4532], ["N", 0.0917, 0.9244, 0.4589], ["O", 0.2643, 0.7162, 0.8348], ["O", 0.382, 0.5729, 0.2717], ["Al", 0.3606, 0.1384, 0.3514], ["O", 0.1986, 0.1796, 0.3744], ["O", 0.4034, 0.3135, 0.8156], ["Al", 0.437, 0.7533, 0.565], ["N", 0.219, 0.9413, 0.3683], ["Al", 0.7101, 0.5236, 0.6767], ["Al", 0.7232, 0.9488, 0.2694], ["Al", 0.317, 0.6244, 0.6791], ["O", 0.0915, 0.6934, 0.7011], ["O", 0.9346, 0.0562, 0.7348], ["Al", 0.3598, 0.3995, 0.4824], ["Al", 0.5938, 0.6914, 0.4788], ["N", 0.9278, 0.8313, 0.5867], ["Al", 0.7991, 0.6772, 0.255], ["N", 0.7073, 0.0831, 0.2414], ["O", 0.6864, 0.8229, 0.613], ["O", 0.4716, 0.2736, 0.3993], ["O", 0.8233, 0.4545, 0.6865], ["N", 0.3991, 0.778, 0.6343], ["N", 0.9203, 0.3444, 0.4975], ["H", 0.9312, 0.6489, 0.1861], ["H", 0.2752, 0.7614, 0.2375], ["H", 0.3409, 0.3113, 0.2917], ["H", 0.5794, 0.2028, 0.2257], ["H", 0.609, 0.5801, 0.919], ["H", 0.8919, 0.749, 0.902], ["H", 0.5738, 0.9387, 0.9176], ["H", 0.0204, 0.7167, 0.9059]]}, "definitions": "The barrier for holes is the channel's valence edge less the insulator's, and that for electrons is the insulator's conduction edge less the channel's. By our own rule, the glass's valence edge passes over one filled level for every 20 anions, which in oxides usually puts it 0.2 to 0.7 eV under the highest, and with nitrogen can put it further. Its conduction edge passes over up to as many empty levels that are spread over fewer than ten atoms.", "run_times": ["r²SCAN and HSE06 on the channel in our DFT code, 2 runs (3 to 12 atoms): 8 to 30 s each on 16 vCPUs (AMD EPYC, Intel Xeon).", "melt, quench and vibrations of the glass with PET-MAD, 6 runs (132 atoms): 2,852 to 2,933 s each on 4 vCPUs (AMD EPYC).", "r²SCAN relaxation of the glass in our DFT code, 6 runs (132 atoms): 133 to 817 s each on 16 vCPUs (AMD EPYC, Intel Xeon).", "levels of the glass in our DFT code, once with HSE06 and twice with dielectric-dependent PBE0, 6 runs (132 atoms): 118 to 254 s each on 16 vCPUs (AMD EPYC, Intel Xeon).", "melt and quench of the film with PET-MAD, 16 runs (163 atoms): 1,127 to 2,850 s each on 4 vCPUs (AMD EPYC, Intel Xeon).", "relaxation of the sheet on the film with PET-MAD and D3, 16 runs (199 atoms): 356 to 459 s each on 4 vCPUs (Intel Xeon).", "r²SCAN+rVV10 relaxation of the stack in our DFT code, 16 runs (199 atoms): 49 to 370 s each on 16 vCPUs (AMD EPYC, Intel Xeon)."]}